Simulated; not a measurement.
{"formula": "Li4CoPdO6", "space_group": "C2", "property": "a calculation that gave no result", "of": {"calculation": "magnetocrystalline anisotropy", "settings": {"functional": "r2SCAN", "self-consistent": false}}, "method": {"name": "magnetocrystalline anisotropy, for the crystal as relaxed in r²SCAN+U (U = 2.3 eV on Co)", "program": "dft"}, "notes": ["The remaining notes are on the crystal's structure and ground state.", "In our tests on oxides, the gap in r²SCAN with a U missed measured ones by 0.5 eV on average, and was about as often too wide as too narrow.", "r²SCAN+U can choose the wrong magnetic order, or give one to a crystal that really has none."], "structure": {"cell": {"a": 4.976, "b": 8.659, "c": 5.019, "beta": 109.54}, "sites": [["Li", "2a", 0, 0, 0], ["Li", "2a", 0, 0.3276, 0], ["Li", "2a", 0, 0.6722, 0], ["Li", "2b", 0, 0.1653, 0.5], ["Co", "2b", 0, 0.8328, 0.5], ["Pd", "2b", 0, 0.4998, 0.5], ["O", "4c", 0.223, 0.6742, 0.7312], ["O", "4c", 0.2371, 0.8372, 0.2746], ["O", "4c", 0.2399, 0.9851, 0.7291]], "relaxed_in": "r²SCAN+U (U = 2.3 eV on Co)", "starting_structure": "a calculated one from the Open Quantum Materials Database"}, "ground_state": {"method": "r²SCAN+U", "program": "dft", "energy_above_hull_meV_per_atom": 9, "magnetic_order": "antiferromagnetic"}, "notes_on_the_results": {"notes": ["The anisotropy is not settled, since second variation comes out unstable, and self-consistent runs alone aren't made for an order of so low a symmetry. The finest k-mesh has 90 points, with a smearing of 0.05 eV. An unstable response may be the method's fault, or the calculated collinear order may be no minimum."]}, "run_times": {"this_calculation": ["r²SCAN single point with force-theorem magnetic anisotropy (24 atoms, 60 k-points, spin-polarised): 2.7 min on 16 vCPUs (Intel Xeon).", "r²SCAN single point with force-theorem magnetic anisotropy, stopped by an error, 3 runs (24 atoms, 90 k-points, spin-polarised): 3.2 to 7.0 min each on 16 vCPUs (Intel Xeon), summing to 15 min.", "r²SCAN single point, 2 runs (24 atoms, spin-polarised): 65 s (60 k-points) and 2.2 min (90 k-points) on 16 vCPUs (Intel Xeon).", "pymatgen, Ewald sums of magnetic dipoles: 1 s on 4 vCPUs (Intel Xeon).", "Together these used 5.6 vCPU-hours."]}}